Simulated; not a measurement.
{"formula": "YbMgGe", "space_group": "Pnma", "property": "optical response and colour of a metal", "method": {"name": "r²SCAN", "program": "dft", "known_error": "In our tests on 21 metals, its reflectance near 633 nm missed the measured one by 4 percentage points in the median, but by 19 to 28 in copper, TiN and AuAl₂, and in an earlier test by 38 in VN."}, "notes": ["The spectrum is that of independent particles, without local fields or spin–orbit coupling. The free electrons' damping isn't calculated, but taken as 0.1 eV. The transitions between bands are smeared by 0.1 eV, and their lifetimes, which would smooth peaks and dips, are left out.", "A reflectance is a flat surface's at normal incidence, and the colour is that of its mirror reflection in daylight. They and ε are means over polarisations. The film is free-standing and has that mean ε, and the sunlight is AM1.5G. The sphere is far smaller than the wavelength, and a value for a range is a mean over photon energy.", "Correlation, which makes the electrons of a narrow f band heavier, is left out, so the real plasma energies are probably lower. r²SCAN misplaces the f levels of Yb, so the transitions from or to them are unreliable.", "The lowest plasmon is taken as the first energy at which ε₁ rises through zero with an ε₂ under 2, or under 5 if that zero is sharp. The strongest peak of energy loss can lie far higher. Over 8 eV ε₁ often grazes zero, so the plasmon can be many eV wide, and another zero could have counted. Its energy hasn't been tested against measurement.", "The remaining notes are on the crystal's structure and ground state.", "A real form can lie above another if it is made at high pressure or temperature. DFT can also misrank two forms, as r²SCAN puts rutile above anatase, and hcp Co above bcc.", "r²SCAN binds trivalent Yb too weakly, by about 0.6 eV for each Yb atom beyond its usual error, and divalent YbCl₂ by 0.4, in our tests against measurement. It also puts Yb's filled 4f levels too high, which narrows the gap of a compound of divalent Yb or closes it."], "caution": "The crystal's structure or ground state is in some doubt; see the notes after the results.", "values": {"unscreened_plasma_energy_of_free_electrons_eV": 1.53, "least_unscreened_plasma_energy_over_polarisations_eV": 1.25, "polarisation_of_plasmon_and_onset": "along b", "lowest_plasmon_eV": 14.22, "interband_onset_eV": null, "reflectance_percent": {"450 nm": 54, "550 nm": 50, "633 nm": 50, "650 nm": 49}, "permittivity_at_633_nm": {"ε1": 16, "ε2": 22}, "interband_ε2": {"0.5 eV": 31, "0.75 eV": 16, "1 eV": 14, "1.25 eV": 11, "1.5 eV": 10, "2 eV": 22, "3 eV": 17, "5 eV": 7.3}, "colour_CIELAB": {"L*": 76, "a*": 0, "b*": -3, "C*": 3}, "sunlight_absorbed_by_an_opaque_piece_percent": 53, "daylight_through_a_10_nm_film_percent": 19, "width_of_hyperbolic_range_eV": 0.0, "absorption_of_a_small_sphere_in_water_um2_per_um3": {"400 to 700 nm": 10, "700 to 1350 nm": 4.0}, "mean_interband_ε2_from_800_to_2500_nm": 15}, "structure": {"cell": {"a": 7.299, "b": 4.358, "c": 8.41}, "sites": [["Yb", "4c", 0.0239, 0.25, 0.1799], ["Mg", "4c", 0.1435, 0.25, 0.5615], ["Ge", "4c", 0.2619, 0.25, 0.8827]], "relaxed_in": "r²SCAN", "starting_structure": "a calculated one from the Materials Project"}, "ground_state": {"method": "r²SCAN", "program": "dft", "energy_above_hull_meV_per_atom": 10, "magnetic_order": "none"}, "notes_on_the_results": {"notes": ["The free electrons' plasma energy is 1.53 eV (1.2 along a, 1.8 along b and 1.5 along c). The plasmon is given for light polarised along b, where the crystal conducts best. That polarisation's ε₁ first rises through zero at 0.77 eV, but with an ε₂ of 14 that is too damped to count as a plasmon. The lowest zero that is sharp, or has little loss, is the plasmon at 14.22 eV.", "Up to 8 eV, the mean ε₂ of the transitions between bands has a local peak of 23 at 2.4 eV. For light polarised along b, the ε₂ of the transitions between bands is already over 1 at 0.3 eV, the lowest energy that is looked at, so no onset is given. A clear window, in which it stays under 1 just above the plasmon, is looked for only where the plasmon lies under 5 eV.", "At 633 nm, by axis, ε is 17 + 23i along a, 10 + 15i along b and 20 + 28i along c. Depending on the polarisation, it reflects 52% along a, 43% along b and 54% along c, a contrast of 11 points.", "The absorption of a small sphere of it in water has no strong, clear peak between 0.5 and 5 eV, but rises to 74 μm² per μm³ by 5 eV. The sphere's plasmon needs ε₁ near −3.5 and a small ε₂.", "From 2.46 eV to 3.52 eV, ε₁ is negative for one polarisation and positive for another, and that is the widest of several such stretches. But to count as hyperbolic it has to be larger in size than ε₂ in both, and no such range is 0.05 eV wide. Within that stretch it comes nearest at 2.82 eV, where ε is 1.8 + 22i along a, 6.4 + 17i along b and −7.4 + 19i along c.", "The remaining notes are on the crystal's structure and ground state.", "The crystal lies 10 meV per atom above another structure of this formula, one built by analogy in space group P-62m.", "Spin–orbit coupling takes the ground state's density of states at the Fermi level from 0.69 to 4.79 per eV per atom. So large a change may come from a sharp peak, and is then unreliable."]}, "run_times": {"this_property": ["r²SCAN single point with independent-particle optics (12 atoms, 224 k-points, 96 empty bands): 58 min on 4 vCPUs (AMD EPYC)."]}}